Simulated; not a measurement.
{"material": "amorphous SiO₂/largely crystalline HfO₂ with an oxide layer of 75% Ta and 25% B", "family": "dipole layers between amorphous silica and largely crystalline hafnia", "design": {"dopant": "Ta", "codopant": "B", "share": 25}, "added_cations_1e14_per_cm2": {"B": 1.81, "Ta": 5.44}, "method": "Learned potentials made this structure. NEP89 quenched the two films, and PET-MAD relaxed them, and then, with every mass set to 25 u, melted the middle of the stack at 5000 K, held it at 3200 K for 4.5 ps, cooled it to 1400 K in 9 ps and then to 100 K, and relaxed it. r²SCAN at 500 eV (PAW, Γ point, dipole correction) then relaxed it for up to 12 steps, towards 0.12 eV/Å. Atoms tagged 0 stayed where the potentials put them, and those tagged 2 moved as one body. The undoped stacks' and crystalline oxides' values were calculated beforehand in the DFT code, with the same PAW files. A threshold shift is the vacuum step of a blank, which is the same stack with a layer of HfO₂, less this stack's.", "check_against_measurements": "This method missed its check: for six elements, differences between mean shifts were 0.32 V off, where 0.25 was allowed and predicting no change gives 0.44. That supports a large change's direction, and not its size. The other quantities are unchecked.", "limits": "There is no silicon channel, gate metal or fixed charge, and the layer was put at the interface by hand. The potentials have no explicit long-range electrostatics. PET-MAD's energies favour large dipoles more than r²SCAN's do, so it probably exaggerates differences between layers. The slab's free faces can set its gap. The melt's height is fixed by an assumed volume for each oxide, which the added thickness mostly repeats.", "note": "This is one small glass. Its step scatters from glass to glass by 0.6 to 1.2 V, depending on the layer, so only the mean of many is a prediction. A state's shares are as the DFT code divides it among the atoms, and another division would give other shares.", "zero_of_the_shifts": "The blank only adds HfO₂ to HfO₂, which should shift nothing, yet its vacuum step lies 0.26 ± 0.05 V from that of the stack with no layer, for an unknown cause. So the zero of these shifts is unsure by about that much, and those from the blank were mostly more negative than the measured ones. This layer's mean shift is negative from the blank and positive from the stack with no layer, so the calculation doesn't show which way it moves a threshold.", "threshold_shift_of_all_cells_V": {"mean": -0.189, "standard_error": 0.071, "cells": 127, "mean_from_the_stack_with_no_layer": 0.075}, "r2SCAN": {"vacuum_step_hafnia_less_silica_eV": -0.857, "slab_gap_eV": 3.72, "highest_filled_state_shares": {"O": 0.95, "Si": 0.0, "Hf": 0.05, "Ta": 0.0, "B": 0.0}, "lowest_empty_state_shares": {"O": 0.35, "Si": 0.01, "Hf": 0.05, "Ta": 0.59, "B": 0.01}, "threshold_shift_V": -0.644, "largest_force_left_eV_per_angstrom": 0.393, "dopants": {"B": {"effective_coordination_number": 3.0, "oxygen_bond_angstrom": 1.369, "share_of_its_oxygens_on_Si": 0.33, "share_of_its_oxygens_on_Hf": 0.0}, "Ta": {"effective_coordination_number": 4.89, "oxygen_bond_angstrom": 1.927, "share_of_its_oxygens_on_Si": 0.17, "share_of_its_oxygens_on_Hf": 0.5}}, "Si_O_Si_bridges": 45, "oxygens_on_one_Si": 6, "O_O_bonds": 0}, "structure_from_the_learned_potentials": {"cell_angstrom": [10.5, 10.5, 30.0], "elements": "O Si O O O O Si O O O Si O O O Si O O Si O Si O Si O O O Si O Si Si O Si Si O O O O Si O O O O O Si O O O O O Si Si Si Si O O O O O O O O Si O O Si Si Si O O Si O Si O O Hf O Hf Hf Hf Hf O Hf O Hf Hf O O Hf O Hf O Hf O Hf O O Hf O O O Hf O Hf O O O O O O O O O O Hf O O O O O O O O O O O Hf Hf Hf O Hf O O Hf O O O O Hf O Hf O Hf O O O O O O O Ta O O O O O O Ta Ta O O O Ta O O B B O Ta Ta O O", "tags": "01010000100110100100010101110100001000111101111011010101101111101001001111221122122112121211222211111221222112212122211112221221111212111222212111111111111111111111111111", "positions_angstrom": [[2.121, 7.28, 5.456], [6.577, 9.327, 9.967], [10.264, 1.556, 8.191], [6.605, 4.834, 13.895], [2.691, 8.242, 7.946], [8.355, 8.876, 7.011], [4.831, 10.38, 6.34], [0.05, 10.174, 6.231], [7.314, 0.741, 12.257], [6.27, 8.581, 8.579], [0.687, 0.964, 6.968], [1.098, 6.765, 16.477], [1.588, 2.636, 10.049], [10.127, 7.461, 5.828], [0.586, 6.079, 12.352], [0.096, 8.623, 8.243], [5.405, 4.219, 6.606], [4.692, 5.548, 10.318], [1.073, 3.748, 7.796], [0.381, 2.865, 8.951], [3.674, 9.359, 5.762], [8.981, 3.468, 11.241], [3.021, 3.514, 5.933], [7.841, 8.515, 10.6], [0.8, 4.905, 5.472], [4.35, 2.132, 12.596], [5.062, 2.682, 13.937], [8.22, 10.484, 13.319], [0.868, 6.426, 6.04], [3.435, 4.534, 10.368], [1.425, 3.586, 6.221], [3.498, 0.993, 8.563], [4.831, 1.484, 5.866], [4.603, 10.494, 7.932], [6.866, 0.42, 9.737], [6.742, 6.724, 6.849], [9.913, 8.779, 6.781], [4.023, 2.496, 8.165], [3.432, 0.642, 10.117], [1.039, 4.701, 11.592], [9.072, 9.238, 12.748], [8.401, 4.831, 11.861], [6.857, 8.356, 7.093], [4.065, 6.988, 10.723], [2.764, 9.108, 11.556], [9.816, 3.667, 9.86], [5.852, 5.273, 11.409], [1.055, 6.288, 7.659], [2.649, 7.555, 11.226], [7.052, 5.482, 12.486], [1.317, 7.613, 8.549], [8.607, 7.922, 11.911], [0.813, 2.128, 5.818], [9.937, 7.023, 11.659], [2.126, 0.716, 7.71], [4.026, 0.541, 12.689], [5.358, 2.194, 11.306], [6.137, 9.443, 6.097], [7.738, 2.694, 10.592], [1.533, 7.292, 10.082], [3.926, 10.175, 11.322], [9.658, 2.695, 12.519], [2.971, 2.941, 12.319], [5.452, 5.758, 7.22], [6.777, 1.498, 10.946], [3.242, 7.932, 6.428], [4.287, 6.706, 6.613], [5.304, 9.39, 10.981], [4.372, 2.923, 6.622], [5.309, 5.519, 8.826], [2.244, 3.71, 11.088], [7.482, 7.042, 12.709], [6.083, 1.757, 18.817], [7.627, 5.901, 19.334], [2.532, 3.398, 22.522], [4.283, 4.813, 23.008], [4.307, 5.85, 19.242], [9.61, 3.34, 20.395], [4.282, 10.06, 23.022], [6.037, 5.925, 22.728], [5.949, 8.374, 20.481], [9.531, 3.395, 22.526], [0.782, 4.81, 23.008], [2.428, 8.533, 20.389], [2.852, 4.478, 18.572], [2.532, 0.673, 22.726], [9.531, 8.521, 20.416], [4.281, 8.686, 24.494], [0.862, 0.782, 18.308], [7.778, 3.437, 24.481], [4.389, 0.591, 19.184], [4.31, 3.081, 16.452], [9.533, 2.144, 24.11], [2.532, 8.647, 22.538], [4.279, 3.441, 24.479], [0.784, 10.058, 23.022], [4.299, 2.088, 20.625], [4.153, 7.254, 20.716], [1.516, 1.633, 16.596], [10.424, 7.997, 17.534], [7.991, 2.064, 20.398], [7.784, 4.81, 23.012], [0.782, 6.245, 24.539], [7.485, 10.368, 17.081], [4.283, 1.002, 24.539], [6.03, 3.4, 22.524], [6.03, 8.648, 22.539], [0.808, 4.456, 20.869], [7.794, 4.583, 20.923], [0.783, 1.0, 24.54], [0.785, 3.439, 24.479], [7.947, 9.861, 20.777], [2.533, 7.392, 24.118], [4.145, 4.603, 20.856], [7.788, 6.244, 24.542], [9.532, 0.667, 22.731], [6.035, 0.673, 22.728], [0.775, 7.649, 19.483], [7.744, 7.29, 20.817], [8.846, 4.276, 18.67], [0.749, 9.626, 21.01], [9.534, 5.923, 22.724], [9.531, 8.644, 22.537], [4.282, 6.246, 24.538], [6.105, 3.108, 20.364], [7.781, 10.058, 23.024], [6.033, 2.148, 24.109], [3.26, 7.574, 18.416], [2.522, 3.274, 20.32], [2.767, 1.976, 18.654], [0.528, 3.922, 17.189], [2.533, 2.149, 24.108], [4.23, 9.816, 20.857], [2.531, 5.925, 22.723], [2.177, 4.294, 15.373], [6.176, 7.572, 16.077], [7.764, 0.514, 19.023], [7.783, 0.999, 24.544], [9.534, 7.391, 24.118], [0.783, 8.686, 24.494], [6.034, 7.394, 24.119], [1.252, 9.459, 16.875], [7.778, 8.685, 24.495], [6.05, 9.8, 19.124], [9.792, 3.114, 14.95], [5.98, 7.031, 18.905], [7.184, 3.33, 16.254], [3.845, 7.744, 15.729], [0.508, 5.243, 15.602], [7.133, 9.818, 14.333], [0.626, 2.048, 19.943], [2.457, 10.004, 18.986], [9.145, 1.027, 14.126], [4.234, 10.252, 17.173], [2.001, 6.867, 12.529], [5.648, 3.88, 15.314], [7.435, 8.975, 15.95], [5.964, 4.583, 18.998], [0.077, 5.73, 13.831], [9.141, 8.336, 15.984], [3.065, 8.87, 17.072], [4.92, 5.597, 15.87], [9.756, 9.843, 18.743], [4.968, 6.958, 15.854], [9.546, 2.324, 13.861], [9.363, 1.779, 17.843], [9.05, 3.434, 16.878], [2.465, 3.216, 16.963], [9.189, 5.29, 16.244], [8.891, 7.306, 18.611]]}, "structure_after_r2SCAN": {"cell_angstrom": [10.5, 10.5, 30.0], "elements": "O Si O O O O Si O O O Si O O O Si O O Si O Si O Si O O O Si O Si Si O Si Si O O O O Si O O O O O Si O O O O O Si Si Si Si O O O O O O O O Si O O Si Si Si O O Si O Si O O Hf O Hf Hf Hf Hf O Hf O Hf Hf O O Hf O Hf O Hf O Hf O O Hf O O O Hf O Hf O O O O O O O O O O Hf O O O O O O O O O O O Hf Hf Hf O Hf O O Hf O O O O Hf O Hf O Hf O O O O O O O Ta O O O O O O Ta Ta O O O Ta O O B B O Ta Ta O O", "tags": "01010000100110100100010101110100001000111101111011010101101111101001001111221122122112121211222211111221222112212122211112221221111212111222212111111111111111111111111111", "positions_angstrom": [[2.121, 7.28, 5.456], [6.578, 9.226, 10.002], [10.264, 1.556, 8.191], [6.433, 4.709, 13.974], [2.691, 8.242, 7.946], [8.355, 8.876, 7.011], [4.831, 10.38, 6.34], [0.05, 10.174, 6.231], [7.41, 0.688, 12.22], [6.27, 8.581, 8.579], [0.687, 0.964, 6.968], [1.134, 6.282, 16.428], [1.585, 2.579, 10.03], [10.127, 7.461, 5.828], [0.587, 5.963, 12.369], [0.096, 8.623, 8.243], [5.405, 4.219, 6.606], [4.671, 5.504, 10.311], [1.073, 3.748, 7.796], [0.381, 2.865, 8.951], [3.674, 9.359, 5.762], [8.951, 3.399, 11.199], [3.021, 3.514, 5.933], [7.779, 8.332, 10.646], [0.8, 4.905, 5.472], [4.373, 2.005, 12.539], [5.102, 2.458, 13.891], [8.264, 10.372, 13.286], [0.868, 6.426, 6.04], [3.444, 4.456, 10.298], [1.425, 3.586, 6.221], [3.498, 0.993, 8.563], [4.831, 1.484, 5.866], [4.603, 10.494, 7.932], [6.921, 0.293, 9.742], [6.742, 6.724, 6.849], [9.913, 8.779, 6.781], [4.023, 2.496, 8.165], [3.432, 0.612, 10.107], [1.099, 4.632, 11.582], [9.075, 9.085, 12.738], [8.272, 4.649, 11.948], [6.857, 8.356, 7.093], [4.006, 6.918, 10.739], [2.702, 9.063, 11.492], [9.833, 3.702, 9.862], [5.783, 5.205, 11.444], [1.055, 6.288, 7.659], [2.592, 7.5, 11.224], [6.943, 5.344, 12.581], [1.317, 7.613, 8.549], [8.562, 7.754, 11.954], [0.813, 2.128, 5.818], [9.875, 6.831, 11.691], [2.126, 0.716, 7.71], [4.002, 0.436, 12.653], [5.409, 2.079, 11.273], [6.137, 9.443, 6.097], [7.779, 2.589, 10.461], [1.482, 7.245, 10.076], [3.898, 10.093, 11.281], [9.685, 2.577, 12.412], [3.028, 2.867, 12.266], [5.452, 5.758, 7.22], [6.835, 1.406, 10.908], [3.242, 7.932, 6.428], [4.287, 6.706, 6.613], [5.279, 9.305, 10.974], [4.372, 2.923, 6.622], [5.309, 5.519, 8.826], [2.278, 3.639, 11.056], [7.446, 6.898, 12.798], [5.628, 0.896, 18.82], [7.265, 5.078, 19.357], [2.131, 2.479, 22.492], [3.882, 3.893, 22.978], [3.972, 5.025, 19.215], [9.262, 2.473, 20.39], [3.881, 9.14, 22.991], [5.636, 5.005, 22.697], [5.558, 7.512, 20.457], [9.13, 2.475, 22.496], [0.381, 3.89, 22.978], [2.025, 7.677, 20.328], [2.586, 3.633, 18.534], [2.131, -0.247, 22.695], [9.144, 7.732, 20.33], [3.88, 7.766, 24.463], [0.555, 0.034, 18.056], [7.378, 2.518, 24.45], [3.961, -0.301, 19.125], [4.25, 2.536, 16.395], [9.132, 1.224, 24.08], [2.131, 7.727, 22.508], [3.878, 2.521, 24.448], [0.382, 9.139, 22.991], [3.848, 1.194, 20.589], [3.776, 6.36, 20.715], [1.416, 0.951, 16.372], [9.93, 7.03, 17.382], [7.652, 1.208, 20.226], [7.383, 3.891, 22.981], [0.381, 5.325, 24.508], [7.083, 9.764, 17.035], [3.882, 0.082, 24.508], [5.629, 2.481, 22.494], [5.629, 7.728, 22.508], [0.447, 3.578, 20.845], [7.417, 3.666, 20.882], [0.382, 0.081, 24.509], [0.384, 2.519, 24.448], [7.448, 8.958, 20.783], [2.132, 6.472, 24.087], [3.806, 3.703, 20.814], [7.387, 5.325, 24.511], [9.131, -0.252, 22.7], [5.634, -0.247, 22.697], [0.348, 6.858, 19.321], [7.359, 6.4, 20.833], [8.676, 3.575, 18.67], [0.352, 8.71, 20.982], [9.133, 5.003, 22.693], [9.13, 7.724, 22.506], [3.882, 5.326, 24.507], [5.679, 2.254, 20.326], [7.38, 9.138, 22.993], [5.632, 1.229, 24.078], [2.919, 6.78, 18.435], [2.155, 2.401, 20.268], [2.415, 1.172, 18.531], [0.482, 3.305, 17.065], [2.132, 1.229, 24.077], [3.825, 8.914, 20.801], [2.13, 5.005, 22.692], [2.147, 3.75, 15.333], [5.845, 7.226, 15.672], [7.301, -0.406, 19.035], [7.382, 0.08, 24.513], [9.133, 6.471, 24.087], [0.382, 7.766, 24.463], [5.633, 6.474, 24.089], [0.728, 8.729, 16.898], [7.377, 7.765, 24.464], [5.629, 8.912, 19.042], [9.72, 3.063, 14.817], [5.628, 6.192, 18.886], [7.181, 3.033, 16.19], [3.502, 7.059, 15.682], [0.553, 4.751, 15.509], [7.125, 9.757, 14.256], [0.252, 1.219, 19.799], [2.008, 9.191, 18.974], [9.23, 0.913, 14.052], [3.717, 9.401, 17.141], [1.944, 6.843, 12.541], [5.573, 3.543, 15.37], [7.141, 8.576, 15.701], [5.632, 3.735, 18.978], [0.128, 5.503, 13.835], [8.778, 7.813, 15.885], [2.535, 8.004, 17.053], [4.837, 5.155, 16.105], [9.241, 9.161, 18.754], [4.721, 6.484, 15.805], [9.551, 2.22, 13.745], [9.323, 1.22, 17.408], [9.046, 2.964, 16.878], [2.365, 2.482, 16.864], [9.388, 5.082, 16.518], [8.422, 6.576, 18.606]]}, "run_times": ["melt and quench of 2 cells with the learned potential PET-MAD, 64 runs (170 atoms): 2,229 to 7,857 s each on 4 vCPUs (AMD EPYC, Intel Xeon).", "r²SCAN relaxation, 128 runs (170 atoms): 117 to 1,176 s each on 16 vCPUs (AMD EPYC, Intel Xeon).", "HSE06 single point, 4 runs (170 atoms): 427 to 1,407 s each on 16 vCPUs (AMD EPYC, Intel Xeon)."]}